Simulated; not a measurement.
{"series": "The ions of RuX4, in the gas", "what_changes": "the ligand X", "about": "These values are gathered from the members' own records, and the series may have further members that aren't given here. A pair of members is compared in the methods that have both. The methods disagree on it if two put it in opposite orders, each by more than any stated margin, and it's otherwise too close to tell if one is within that margin. Signs are counted likewise. A percentage is null where the mean size is within the margin. Agreement between methods doesn't show that they're right.", "quantities": [{"quantity": "the vertical ionisation energy, in eV", "methods_and_checks": ["Single points in PySCF, in a triple-zeta basis with diffuse functions (quadruple zeta for CCSD(T)), on ωB97X-D3(BJ) structures, with a shared spin–orbit shift and, unless the value is vertical, zero-point energy. A member may never have been made. The check that follows covers only the members that are marked as within it. On 24 measured vertical ionisation energies of transition metals' compounds (d⁰ and d¹⁰ halides and oxides, metallocenes and two carbonyls), ωB97M-V is off by a mean of 0.22 eV (2.3%), which passes the limit of 5% that was set beforehand, as do its trends."], "members": [{"member": "RuH4 (X = H)", "ωB97M-V": 8.74, "PBE0-D3(BJ)": 8.69, "r²SCAN-D4": 8.71, "B2GP-PLYP-D3(BJ)": 8.8, "CCSD(T)": 8.81}, {"member": "RuMe4 (X = Me)", "ωB97M-V": 7.57, "PBE0-D3(BJ)": 7.37, "r²SCAN-D4": 7.25, "B2GP-PLYP-D3(BJ)": 7.46, "CCSD(T)": 7.55}, {"member": "RuF4 (X = F)", "note": "CCSD(T) is unsure, since its triples move it by 1.17 eV for this value.", "ωB97M-V": 12.79, "PBE0-D3(BJ)": 12.56, "r²SCAN-D4": 11.94, "B2GP-PLYP-D3(BJ)": 12.2, "CCSD(T)": 12.56}, {"member": "RuCl4 (X = Cl)", "note": "The methods disagree on the spin of RuCl4: the quintet is lower in r²SCAN-D4, by up to 0.03 eV. The relaxed RuCl4 is taken as the singlet in every method.", "ωB97M-V": 9.9, "PBE0-D3(BJ)": 9.56, "r²SCAN-D4": 9.2, "B2GP-PLYP-D3(BJ)": 9.33, "CCSD(T)": 9.6}, {"member": "RuBr4 (X = Br)", "ωB97M-V": 9.3, "PBE0-D3(BJ)": 8.91, "r²SCAN-D4": 8.6, "B2GP-PLYP-D3(BJ)": 8.67, "CCSD(T)": 8.97}, {"member": "RuI4 (X = I)", "note": "ωB97M-V is 0.40 eV from CCSD(T) for this value, so the main value is unsure.", "ωB97M-V": 8.54, "PBE0-D3(BJ)": 8.13, "r²SCAN-D4": 7.88, "B2GP-PLYP-D3(BJ)": 7.95, "CCSD(T)": 8.14}, {"member": "Ru(OH)4 (X = OH, hydroxo)", "ωB97M-V": 9.34, "PBE0-D3(BJ)": 9.0, "r²SCAN-D4": 8.59, "B2GP-PLYP-D3(BJ)": 8.9, "CCSD(T)": 9.06}], "agreement": {"margin": 0.05, "all methods": {"on_each_member's_sign": {"agree": 7, "disagree": 0}, "on_each_pair's_order": {"agree": 18, "disagree": 2, "too_close_to_tell": 1}}, "PBE0-D3(BJ) against ωB97M-V": {"on_each_member's_sign": {"agree": 7, "disagree": 0}, "on_each_pair's_order": {"agree": 20, "disagree": 0, "too_close_to_tell": 1}, "mean_difference": -0.28, "mean_absolute_difference_as_percent_of_the_mean_size": 3.0, "mean_absolute_difference_in_changes_between_members_as_percent_of_their_mean_size": 8.3}, "r²SCAN-D4 against ωB97M-V": {"on_each_member's_sign": {"agree": 7, "disagree": 0}, "on_each_pair's_order": {"agree": 18, "disagree": 2, "too_close_to_tell": 1}, "mean_difference": -0.573, "mean_absolute_difference_as_percent_of_the_mean_size": 6.1, "mean_absolute_difference_in_changes_between_members_as_percent_of_their_mean_size": 17.7}, "B2GP-PLYP-D3(BJ) against ωB97M-V": {"on_each_member's_sign": {"agree": 7, "disagree": 0}, "on_each_pair's_order": {"agree": 19, "disagree": 1, "too_close_to_tell": 1}, "mean_difference": -0.41, "mean_absolute_difference_as_percent_of_the_mean_size": 4.5, "mean_absolute_difference_in_changes_between_members_as_percent_of_their_mean_size": 16.8}, "CCSD(T) against ωB97M-V": {"on_each_member's_sign": {"agree": 7, "disagree": 0}, "on_each_pair's_order": {"agree": 20, "disagree": 0, "too_close_to_tell": 1}, "mean_difference": -0.213, "mean_absolute_difference_as_percent_of_the_mean_size": 2.5, "mean_absolute_difference_in_changes_between_members_as_percent_of_their_mean_size": 11.1}}}, {"quantity": "the adiabatic ionisation energy, in eV", "methods_and_checks": ["Single points in PySCF, in a triple-zeta basis with diffuse functions (quadruple zeta for CCSD(T)), on ωB97X-D3(BJ) structures, with a shared spin–orbit shift and, unless the value is vertical, zero-point energy. A member may never have been made. Each ion has the lowest form that any start reached. Other isomers weren't searched for, and may lie lower. The check that follows covers only the members that are marked as within it. On 23 measured adiabatic ionisation energies of transition metals' compounds (small oxides, carbonyls, Cp compounds and three monofluorides), ωB97M-V is off by a mean of 0.22 eV (2.9%), which passes the limit of 5% that was set beforehand, as do its trends."], "members": [{"member": "RuH4 (X = H)", "note": "RuH4⁺ has 2 new H–H contacts at a bonding distance (0.90 Å). So this value isn't comparable with an intact ion's.", "ωB97M-V": 7.77, "PBE0-D3(BJ)": 7.88, "r²SCAN-D4": 8.16, "B2GP-PLYP-D3(BJ)": 8.02, "CCSD(T)": 8.1}, {"member": "RuMe4 (X = Me)", "ωB97M-V": 7.48, "PBE0-D3(BJ)": 7.28, "r²SCAN-D4": 7.17, "B2GP-PLYP-D3(BJ)": 7.37, "CCSD(T)": 7.46}, {"member": "RuF4 (X = F)", "note": "The methods disagree on the spin of RuF4⁺: the quartet is lower in r²SCAN-D4, by up to 0.04 eV. The relaxed RuF4⁺ is taken as the doublet in every method.", "ωB97M-V": 11.58, "PBE0-D3(BJ)": 11.61, "r²SCAN-D4": 11.4, "B2GP-PLYP-D3(BJ)": 11.53, "CCSD(T)": 11.76}, {"member": "RuCl4 (X = Cl)", "note": "The methods disagree on the spin of RuCl4: the quintet is lower in r²SCAN-D4, by up to 0.03 eV. The relaxed RuCl4 is taken as the singlet in every method.", "ωB97M-V": 9.84, "PBE0-D3(BJ)": 9.5, "r²SCAN-D4": 9.21, "B2GP-PLYP-D3(BJ)": 9.34, "CCSD(T)": 9.61}, {"member": "RuBr4 (X = Br)", "ωB97M-V": 9.27, "PBE0-D3(BJ)": 8.9, "r²SCAN-D4": 8.64, "B2GP-PLYP-D3(BJ)": 8.69, "CCSD(T)": 9.01}, {"member": "RuI4 (X = I)", "ωB97M-V": 8.59, "PBE0-D3(BJ)": 8.2, "r²SCAN-D4": 7.99, "B2GP-PLYP-D3(BJ)": 7.98, "CCSD(T)": 8.25}, {"member": "Ru(OH)4 (X = OH, hydroxo)", "ωB97M-V": 8.83, "PBE0-D3(BJ)": 8.52, "r²SCAN-D4": 8.21, "B2GP-PLYP-D3(BJ)": 8.45, "CCSD(T)": 8.69}], "agreement": {"margin": 0.05, "all methods": {"on_each_member's_sign": {"agree": 7, "disagree": 0}, "on_each_pair's_order": {"agree": 19, "disagree": 1, "too_close_to_tell": 1}}, "PBE0-D3(BJ) against ωB97M-V": {"on_each_member's_sign": {"agree": 7, "disagree": 0}, "on_each_pair's_order": {"agree": 21, "disagree": 0}, "mean_difference": -0.21, "mean_absolute_difference_as_percent_of_the_mean_size": 2.8, "mean_absolute_difference_in_changes_between_members_as_percent_of_their_mean_size": 14.3}, "r²SCAN-D4 against ωB97M-V": {"on_each_member's_sign": {"agree": 7, "disagree": 0}, "on_each_pair's_order": {"agree": 19, "disagree": 1, "too_close_to_tell": 1}, "mean_difference": -0.369, "mean_absolute_difference_as_percent_of_the_mean_size": 5.3, "mean_absolute_difference_in_changes_between_members_as_percent_of_their_mean_size": 24.9}, "B2GP-PLYP-D3(BJ) against ωB97M-V": {"on_each_member's_sign": {"agree": 7, "disagree": 0}, "on_each_pair's_order": {"agree": 20, "disagree": 0, "too_close_to_tell": 1}, "mean_difference": -0.283, "mean_absolute_difference_as_percent_of_the_mean_size": 3.9, "mean_absolute_difference_in_changes_between_members_as_percent_of_their_mean_size": 23.5}, "CCSD(T) against ωB97M-V": {"on_each_member's_sign": {"agree": 7, "disagree": 0}, "on_each_pair's_order": {"agree": 21, "disagree": 0}, "mean_difference": -0.0686, "mean_absolute_difference_as_percent_of_the_mean_size": 2.4, "mean_absolute_difference_in_changes_between_members_as_percent_of_their_mean_size": 18.1}}}, {"quantity": "the adiabatic electron affinity, in eV", "methods_and_checks": ["Single points in PySCF, in a triple-zeta basis with diffuse functions (quadruple zeta for CCSD(T)), on ωB97X-D3(BJ) structures, with a shared spin–orbit shift and, unless the value is vertical, zero-point energy. A member may never have been made. Each ion has the lowest form that any start reached. Other isomers weren't searched for, and may lie lower. The check that follows covers only the members that are marked as within it. On 36 measured adiabatic electron affinities of transition metals' compounds (mostly oxides and carbonyls, with only two halides), ωB97M-V is off by a mean of 0.20 eV (9.8%), which passes the limit of 12% that was set beforehand, as do its trends."], "members": [{"member": "RuH4 (X = H)", "ωB97M-V": 0.87, "PBE0-D3(BJ)": 0.81, "r²SCAN-D4": 0.88, "B2GP-PLYP-D3(BJ)": 0.66, "CCSD(T)": 0.76}, {"member": "RuMe4 (X = Me)", "ωB97M-V": 0.43, "PBE0-D3(BJ)": 0.24, "r²SCAN-D4": 0.14, "B2GP-PLYP-D3(BJ)": 0.15, "CCSD(T)": 0.37}, {"member": "RuF4 (X = F)", "ωB97M-V": 4.58, "PBE0-D3(BJ)": 4.25, "r²SCAN-D4": 4.03, "B2GP-PLYP-D3(BJ)": 4.43, "CCSD(T)": 4.5}, {"member": "RuCl4 (X = Cl)", "note": "The methods disagree on the spin of RuCl4: the quintet is lower in r²SCAN-D4, by up to 0.03 eV. The relaxed RuCl4 is taken as the singlet in every method.", "ωB97M-V": 4.25, "PBE0-D3(BJ)": 4.12, "r²SCAN-D4": 4.01, "B2GP-PLYP-D3(BJ)": 3.94, "CCSD(T)": 4.25}, {"member": "RuBr4 (X = Br)", "note": "The methods disagree on the spin of RuBr4⁻: the sextet is lower in r²SCAN-D4, by up to 0.05 eV. The relaxed RuBr4⁻ is taken as the quartet in every method.", "ωB97M-V": 4.07, "PBE0-D3(BJ)": 3.9, "r²SCAN-D4": 3.76, "B2GP-PLYP-D3(BJ)": 3.52, "CCSD(T)": 3.96}, {"member": "RuI4 (X = I)", "note": "The methods disagree on the spin of RuI4⁻: the doublet is lower in B2GP-PLYP-D3(BJ), by up to 0.02 eV. The relaxed RuI4⁻ is taken as the sextet in every method. The quartet of RuI4⁻ lies too close to its sextet to be sure of its spin.", "ωB97M-V": 3.84, "PBE0-D3(BJ)": 3.7, "r²SCAN-D4": 3.59, "B2GP-PLYP-D3(BJ)": 3.02, "CCSD(T)": 3.68}, {"member": "Ru(OH)4 (X = OH, hydroxo)", "ωB97M-V": 2.57, "PBE0-D3(BJ)": 2.5, "r²SCAN-D4": 2.47, "B2GP-PLYP-D3(BJ)": 2.49, "CCSD(T)": 2.69}], "agreement": {"margin": 0.05, "all methods": {"on_each_member's_sign": {"agree": 7, "disagree": 0}, "on_each_pair's_order": {"agree": 20, "disagree": 0, "too_close_to_tell": 1}}, "PBE0-D3(BJ) against ωB97M-V": {"on_each_member's_sign": {"agree": 7, "disagree": 0}, "on_each_pair's_order": {"agree": 21, "disagree": 0}, "mean_difference": -0.156, "mean_absolute_difference_as_percent_of_the_mean_size": 5.3, "mean_absolute_difference_in_changes_between_members_as_percent_of_their_mean_size": 5.3}, "r²SCAN-D4 against ωB97M-V": {"on_each_member's_sign": {"agree": 7, "disagree": 0}, "on_each_pair's_order": {"agree": 20, "disagree": 0, "too_close_to_tell": 1}, "mean_difference": -0.247, "mean_absolute_difference_as_percent_of_the_mean_size": 8.5, "mean_absolute_difference_in_changes_between_members_as_percent_of_their_mean_size": 10.4}, "B2GP-PLYP-D3(BJ) against ωB97M-V": {"on_each_member's_sign": {"agree": 7, "disagree": 0}, "on_each_pair's_order": {"agree": 21, "disagree": 0}, "mean_difference": -0.343, "mean_absolute_difference_as_percent_of_the_mean_size": 11.6, "mean_absolute_difference_in_changes_between_members_as_percent_of_their_mean_size": 15.1}, "CCSD(T) against ωB97M-V": {"on_each_member's_sign": {"agree": 7, "disagree": 0}, "on_each_pair's_order": {"agree": 21, "disagree": 0}, "mean_difference": -0.0571, "mean_absolute_difference_as_percent_of_the_mean_size": 3.1, "mean_absolute_difference_in_changes_between_members_as_percent_of_their_mean_size": 5.4}}}, {"quantity": "the peak of the total cross section for ionisation by electrons, in Å²", "methods_and_checks": ["The binary-encounter-Bethe (BEB) model, on PySCF's Hartree–Fock orbitals with its threshold moved to DFT's ionisation energy, or on G₀W₀'s levels from ωB97X-D3(BJ). Both have core potentials beyond Ne. On 1 measured peak cross section of a transition metal's compound, BEB on Hartree–Fock's levels is off by 0.30 Å² (2.0%), but that is too few to judge."], "members": [{"member": "RuH4 (X = H)", "BEB on Hartree–Fock's levels": 8.57, "BEB on G₀W₀'s levels": 9.02}, {"member": "RuMe4 (X = Me)", "BEB on Hartree–Fock's levels": 18.9, "BEB on G₀W₀'s levels": 21.1}, {"member": "RuF4 (X = F)", "BEB on Hartree–Fock's levels": 7.64, "BEB on G₀W₀'s levels": 9.33}, {"member": "RuCl4 (X = Cl)", "note": "The methods disagree on the spin of RuCl4: the quintet is lower in r²SCAN-D4, by up to 0.03 eV. The relaxed RuCl4 is taken as the singlet in every method.", "BEB on Hartree–Fock's levels": 16.1, "BEB on G₀W₀'s levels": 18.7}, {"member": "RuBr4 (X = Br)", "BEB on Hartree–Fock's levels": 19.5, "BEB on G₀W₀'s levels": 22.6}, {"member": "RuI4 (X = I)", "BEB on Hartree–Fock's levels": 24.8, "BEB on G₀W₀'s levels": 28.3}, {"member": "Ru(OH)4 (X = OH, hydroxo)", "BEB on Hartree–Fock's levels": 11.4, "BEB on G₀W₀'s levels": 14.0}], "agreement": {"BEB on G₀W₀'s levels against BEB on Hartree–Fock's levels": {"on_each_member's_sign": {"agree": 7, "disagree": 0}, "on_each_pair's_order": {"agree": 20, "disagree": 1}, "mean_difference": 2.31, "mean_absolute_difference_as_percent_of_the_mean_size": 15.1, "mean_absolute_difference_in_changes_between_members_as_percent_of_their_mean_size": 15.3}}}, {"quantity": "the mean static electronic polarisability, in Å³", "methods_and_checks": ["ωB97M-V without its VV10 term, in PySCF, with all electrons in x2c-TZVPPall and diffuse functions. The polarisability is the electronic part alone, from the dipole in small static fields. The check that follows covers only the members that are marked as within it. On 16 measured polarisabilities (of hydrides, halides, three metallocenes and OsO4), ωB97M-V is off by a mean of 0.31 Å³ (3.6%), which passes the limit of 6% that was set beforehand, as do its trends."], "members": [{"member": "RuH4 (X = H)", "ωB97M-V": 6.0}, {"member": "RuMe4 (X = Me)", "ωB97M-V": 14.9}, {"member": "RuF4 (X = F)", "ωB97M-V": 6.09}, {"member": "RuCl4 (X = Cl)", "note": "The methods disagree on the spin of RuCl4: the quintet is lower in r²SCAN-D4, by up to 0.03 eV. The relaxed RuCl4 is taken as the singlet in every method.", "ωB97M-V": 15.6}, {"member": "RuBr4 (X = Br)", "ωB97M-V": 20.6}, {"member": "RuI4 (X = I)", "ωB97M-V": 29.5}, {"member": "Ru(OH)4 (X = OH, hydroxo)", "ωB97M-V": 8.62}]}]}